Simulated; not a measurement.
{"formula": "K4OBr2", "space_group": "I4/mmm", "property": "effective masses", "method": {"name": "r²SCAN+rVV10 without spin–orbit coupling or phonons, as the bare bands' conductivity masses, averaged over each edge's carriers at 300 K", "program": "The DFT code and BoltzTraP2 26.3.1"}, "notes": ["A carrier's mass is the harmonic mean over directions.", "The distance to the next band is the least at one k-point, among the states within 0.1 eV of the edge.", "Values are capped at 50 mₑ. A heavier mass is only rough, and the interpolation's noise can make it far too light.", "The remaining notes are on the crystal's structure and ground state.", "The gap in r²SCAN+rVV10 is typically 20 to 30% too narrow, by our tests."], "caution": "Some of these results are doubtful; see the notes after them.", "values": {"electron_mass_mₑ": 0.43, "electron_masses_by_direction_mₑ": {"in the ab plane": 0.41, "along c": 0.47}, "electron_density_of_states_mass_mₑ": 0.42, "effective_density_of_conduction_states_at_300_K_per_cm3": 6.8e+18, "conduction_bottom_at": "Γ", "distance_to_the_next_conduction_band_eV": 1.7, "hole_mass_mₑ": 1.8, "hole_masses_by_direction_mₑ": {"in the ab plane": 1.2, "along c": "over 50"}, "hole_density_of_states_mass_mₑ": 6.4, "effective_density_of_valence_states_at_300_K_per_cm3": 4.1e+20, "valence_top_at": "Γ", "distance_to_the_next_valence_band_eV": 0.0}, "structure": {"cell": {"a": 5.092, "c": 16.386}, "sites": [["K", "4c", 0, 0.5, 0], ["K", "4e", 0, 0, 0.1551], ["O", "2a", 0, 0, 0], ["Br", "4e", 0, 0, 0.356]], "relaxed_in": "r²SCAN+rVV10", "starting_structure": "a measured one from the Crystallography Open Database"}, "ground_state": {"method": "r²SCAN+rVV10", "program": "dft", "energy_above_hull_meV_per_atom": 2, "magnetic_order": "none"}, "notes_on_the_results": {"notes": ["Holes, whose edge lies at Γ: 1.23 mₑ in the ab plane and 200 along c, with a harmonic mean of 1.84. Their density-of-states mass, with all bands and valleys, is 6.39 mₑ. Two bands meet at the edge.", "The gap of these bands, 1.31 eV, is well under HSE06's with spin–orbit coupling, 2.19, so their edges may be other states than the real ones, or have other shapes."], "on_the_method": {"known_error": "These bands' gap is far from HSE06's, which our tests don't cover, and a light band's mass can then be off by a factor of two or more."}}, "run_times": {"this_property": ["r²SCAN+rVV10 single point with band energies, 2 runs (7 atoms, 75 k-points): 5 s (bands at 1 k-point) and 7 s (bands at 30 k-points) on 4 vCPUs (AMD EPYC).", "r²SCAN+rVV10 single point with band energies, 5 runs (7 atoms, 75 k-points): from 6 s (bands at 127 k-points) to 20 s (bands at 320 k-points) on 16 vCPUs (AMD EPYC), summing to 46 s.", "BoltzTraP2, band interpolation and Boltzmann transport (7 atoms, 4 bands, 607 irreducible k-points): 13 s on 4 vCPUs (AMD EPYC).", "Together these used 14 vCPU-minutes."]}}